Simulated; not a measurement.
{"film": "amorphous Ga–Zn oxide (Ga:Zn = 2:1)", "defect": "two H in an oxygen vacancy", "method": "Plane-wave PAW DFT in VASP 6.6.1, with the potentials In_d, Ga_d_GW, Zn, O and H, at 450 eV, in a periodic amorphous cell of about 72 metal atoms, made self-consistent at the one k-point (¼, ¼, ¼). Each run begins with a rough one in PBEsol, which in a charged cell gives a BRMIX warning, as it starts from neutral atoms. Every run is a single point at a structure that r²SCAN relaxed in our DFT code, in a cell that a learned potential had quenched. A defect's structure is a minimum from a search about one site. It needn't be the lowest there, nor its charge the stable one. The cell has one defect for about 100 O, and a uniform background cancels any charge. Its O are matched to the perfect film's by the least movement, which also names any vacant site, and a distance from the defect is from the nearest of that site and its H. r²SCAN and LAK are meta-GGAs, and HSE06 is a screened hybrid. A quadrupole coupling, as NMR sees it, is C_Q = eQV_zz/h, where V_zz is the largest principal value in size of the electric field gradient at the nucleus, with the atoms at rest and no spin. η is that tensor's asymmetry, from 0 to 1, and near 1 the sign of C_Q means little. Q is 2.85783 for ²H, −25.58 for ¹⁷O, 772 for ¹¹⁵In, 107 for ⁷¹Ga and 122 for ⁶⁷Zn, in mb (Pyykkö, Mol. Phys. 116, 1328, 2018), the last good to 8%. The cores are frozen, so their polarisation is left out. The atoms described are any H, any hydroxyl's O, the nearest metal to any H on metal and, where electrons are trapped, the nearby metal or pair of metals whose spheres gain most s electrons in r²SCAN. Beside an H, those must also match the metals that hold the electrons in our DFT code. If that leaves no O or no metal, the most changed one is added, which is that within 4 Å whose 1s level the defect moves most, up or down. In, Ga and Zn count as bonded to O within 2.65, 2.35 and 2.5 Å, and to H within 2.45, 2.2 and 2.25, and H to O within 1.3.", "film's_making": "The film is modelled by 8 cubic, periodic and stoichiometric cells of 168 atoms, with no surface and no hydrogen of their own. A learned potential cooled each from a melt, at 10 K/ps from 1,900 to 700 K, at no pressure. r²SCAN relaxed the cells to zero pressure, though a cube keeps a shear stress of about 1 GPa, and aged them: it put a vacancy (neutral, and +2) or a proton at each O, or a hydride beside each metal atom, relaxed, undid that and relaxed again, and kept any form that was over 0.04 eV lower with no O–O or metal–metal bond. A wider search can still find lower ones. A sputtered or ALD film isn't made so, and its structure may differ.", "known_errors": "Against PySCF's r²SCAN with all electrons in 11 small molecules, the gradients at In, Ga and Zn were on average 10 to 12% too small with the usual potentials, and 2 to 4% with semicore ones, which free the next s and p shells. With either they were about 4% too small at O, and 3% too large at H. In four cells of amorphous InGaZnO₄, semicore potentials raised In's by 10%, Ga's by 9% and Zn's by 4%. No value here is corrected for that. In five defects' cells with the usual potentials, a cutoff of 600 eV or four k-points moved an element's in r²SCAN by under 1% on average. No larger cell was tried, and no second code has repeated a film.", "lab_check": "Against seven measured couplings of Zn, Ga and O in crystalline oxides and hydroxides, r²SCAN's median miss was 20%, which misses our bar of 15%, LAK's 20% and HSE06's 18%. r²SCAN's were 20 to 26% too small at three Ga, 43% at the one Zn, and up to 17% too large at three O. With semicore potentials, which we tried afterwards, its median miss was 18%. We found none at In or H, or in a film.", "series": "Quadrupole couplings: pairs of H in oxygen vacancies in amorphous Ga–Zn oxide (Ga:Zn = 2:1)", "cell": {"name": "cell 7, site 112", "atoms_with_no_defect": "Ga48 Zn24 O96", "side_Å": 12.9, "film's_density_g/cm³": 5.08}, "charge": "+2", "hydrogen_is": "one H on metal and a hydroxyl", "metals_about_the_vacant_site_in_the_perfect_film": "Ga2Zn", "atoms_within_4_Å_of_the_defect_or_described_below,_by_their_numbers_in_this_cell,_xyz_in_Å": "the vacant site: -0.32 -0.05 0.12; H 167: 0.00 0.00 0.00; H 168: -0.68 2.23 3.74; O 138: -1.56 2.18 4.15; Ga 41: 0.96 -1.34 -0.01; Zn 51: -0.93 0.78 -1.17; O 85: 0.60 1.84 5.49; O 161: 0.82 2.29 1.94; Ga 19: -1.26 1.88 6.13; Ga 10: -2.84 3.57 3.39; O 87: 2.11 -0.63 1.43; O 107: 0.12 -2.04 -1.69; Zn 48: -2.85 0.65 3.47; O 91: 0.05 -2.52 1.17; O 82: 0.37 -0.35 3.63; O 86: -2.82 0.72 -0.82; O 108: -0.75 2.63 -0.69; Ga 36: 1.50 0.68 2.51; O 106: 0.06 0.62 -2.88; O 120: -1.37 5.05 3.16; O 122: 2.62 -1.34 -0.90; Ga 29: 0.52 -0.06 5.45; Ga 38: 0.72 3.04 0.26; O 166: -2.76 -0.61 2.08; Ga 13: -3.57 -0.41 0.46; Zn 63: 2.38 3.34 2.81; Ga 8: 0.68 -1.06 -3.17; O 100: -3.08 3.38 1.58; O 92: -4.12 2.18 3.83; O 80: 1.51 4.88 3.49; O 152: -1.13 -0.05 6.33; O 137: -3.15 -1.98 -0.52; Ga 34: 0.18 -2.11 3.01; O 83: 2.86 1.52 3.48; Ga 21: 0.19 5.51 2.35; O 148: -3.10 2.33 -6.34; O 144: -3.24 4.71 4.81; O 164: 2.22 2.90 -0.78; Ga 28: 2.18 2.45 6.23; Ga 25: -1.76 5.80 4.80; O 126: -0.32 5.48 5.95", "about_this_form": ["The film doesn't go back once this defect is undone, so its changes include a lasting rearrangement."], "nuclei": [{"nucleus": "²H of atom 167", "is": "an H on metal", "neighbours_(and_how_many_O_each_metal_has)": "Ga at 1.65 Å (4 O), Zn at 1.68 Å (3 O); nearest O at 2.63 and 2.65 Å", "C_Q_MHz": {"r²SCAN": 0.082, "LAK": 0.085, "HSE06": 0.085}, "η": {"r²SCAN": 0.28, "LAK": 0.28, "HSE06": 0.28}}, {"nucleus": "²H of atom 168", "is": "a hydroxyl's H", "neighbours_(and_how_many_O_each_metal_has)": "nearest O at 0.975 and 2.20 Å; its O has Ga at 2.03 Å (5 O), Ga at 2.04 Å (5 O), Zn at 2.11 Å (4 O)", "C_Q_MHz": {"r²SCAN": 0.269, "LAK": 0.269, "HSE06": 0.27}, "η": {"r²SCAN": 0.03, "LAK": 0.03, "HSE06": 0.03}}, {"nucleus": "¹⁷O of atom 138", "is": "a hydroxyl's O", "neighbours_(and_how_many_O_each_metal_has)": "Ga at 2.03 Å (5 O), Ga at 2.04 Å (5 O), Zn at 2.11 Å (4 O); H at 0.975 Å", "from_the_defect_Å": 0.97, "in_the_perfect_film": "Ga at 1.87 Å (5 O), Ga at 1.88 Å (4 O), Zn at 1.94 Å (4 O)", "moved_from_there_Å": 0.36, "in_the_perfect_film_in_r²SCAN": {"C_Q_MHz": 6.43, "η": 0.18}, "C_Q_MHz": {"r²SCAN": -4.94, "LAK": -5.15, "HSE06": -4.99}, "η": {"r²SCAN": 0.51, "LAK": 0.43, "HSE06": 0.54}}, {"nucleus": "⁷¹Ga of atom 41", "is": "the nearest metal to an H on metal", "neighbours": "O at 1.88, 1.90, 1.98 and 2.01 Å; H at 1.65 Å; nearest metal Ga at 2.95 Å", "from_the_defect_Å": 1.65, "in_the_perfect_film": "O at 1.84, 1.88, 1.91, 1.97 and 2.02 Å; nearest metal Ga at 2.94 Å", "moved_from_there_Å": 0.05, "in_the_perfect_film_in_r²SCAN": {"C_Q_MHz": -17.4, "η": 0.55}, "C_Q_MHz": {"r²SCAN": -11.3, "LAK": -11.4, "HSE06": -11.8}, "η": {"r²SCAN": 0.51, "LAK": 0.46, "HSE06": 0.52}}], "other_atoms_within_4_Å": {"columns": "the atom (and its neighbours), its distance from the defect in Å, C_Q in MHz in the perfect film in r²SCAN, the same here in r²SCAN, LAK and HSE06, and η here in r²SCAN", "rows": ["Zn 51 (3 O and 1 H, was 4 O) 1.65 16.1 11.9 11.7 12.1 0.90", "O 85 (Ga3) 2.20 5.88 5.16 4.94 5.28 0.76", "O 161 (Ga2Zn) 2.35 -4.40 -3.97 -3.67 -4.16 0.56", "Ga 19 (5 O) 2.48 28.0 18.5 18.6 19.2 0.34", "Ga 10 (5 O, was 4 O) 2.57 -13.2 25.7 25.9 26.8 0.94", "O 87 (Ga3) 2.63 -3.91 4.53 4.22 4.70 0.64", "O 107 (Ga3) 2.65 5.71 5.37 5.03 5.56 0.34", "Zn 48 (4 O) 2.70 34.8 27.4 27.9 28.0 0.96", "O 91 (Ga3) 2.70 5.75 6.31 5.88 6.54 0.34", "O 82 (Ga3, was Ga3Zn) 2.78 3.44 5.35 4.99 5.54 0.22", "O 86 (Ga2Zn) 2.78 5.18 5.85 5.46 6.06 0.23", "O 108 (GaZn2, was GaZn3) 2.82 3.76 4.55 4.25 4.71 0.22", "Ga 36 (4 O) 2.95 -23.2 -18.4 -18.4 -19.3 0.14", "O 106 (Ga2Zn) 2.95 5.42 5.53 5.06 5.75 0.43", "O 120 (Ga3, was Ga2) 2.96 4.80 5.37 4.94 5.58 0.28", "O 122 (Ga2Zn) 3.08 3.98 4.10 3.70 4.30 0.67", "Ga 29 (4 O) 3.10 -14.1 18.8 18.9 19.5 0.68", "Ga 38 (4 O) 3.14 12.3 14.3 14.2 14.9 0.60", "O 166 (GaZn2) 3.18 -4.41 -3.57 -3.34 -3.70 0.89", "Ga 13 (4 O) 3.29 18.6 19.6 19.6 20.3 0.59", "Zn 63 (4 O) 3.39 24.5 27.9 28.3 28.1 0.63", "Ga 8 (4 O) 3.41 15.8 16.5 16.6 17.2 0.87", "O 100 (Ga2Zn) 3.43 5.27 4.89 4.58 5.05 0.76", "O 92 (GaZn3) 3.44 3.68 1.73 1.59 1.80 0.96", "O 80 (Ga2Zn) 3.45 5.39 5.63 5.20 5.84 0.06", "O 152 (Ga3) 3.48 5.70 6.40 6.03 6.59 0.41", "O 137 (Ga2Zn) 3.48 4.69 5.11 4.75 5.29 0.31", "Ga 34 (4 O) 3.58 -18.1 -15.1 -15.1 -15.8 0.44", "O 83 (Ga2Zn) 3.62 2.68 3.25 3.14 3.33 0.15", "Ga 21 (4 O) 3.67 -20.5 -15.6 -15.5 -16.2 0.79", "O 148 (Ga2Zn2) 3.72 3.17 3.37 3.15 3.53 0.75", "O 144 (Ga2Zn) 3.73 5.01 5.01 4.63 5.19 0.27", "O 164 (Ga3) 3.73 3.95 4.25 3.94 4.39 0.25", "Ga 28 (4 O) 3.80 18.3 16.5 16.6 17.1 0.81", "Ga 25 (4 O) 3.88 -10.7 12.9 12.8 13.2 0.86", "O 126 (Ga3) 3.95 5.45 5.26 4.91 5.42 0.44"]}, "run_times": ["r²SCAN ground state, with core levels and field gradients, in VASP, 2 runs (168 to 169 atoms): 536 to 568 s each on 16 vCPUs (AMD EPYC).", "LAK ground state, with core levels and field gradients, in VASP (169 atoms): 1,003 s on 16 vCPUs (AMD EPYC).", "HSE06 ground state, with core levels and field gradients, in VASP (169 atoms): 2,328 s on 16 vCPUs (AMD EPYC)."]}